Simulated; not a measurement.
{"material": "P-3m1 PtSe₂(0001) on P-3m1 PtS₂(0001)", "family": "metals on semiconductors and insulators", "design": {"substrate": "PtS2", "film": "PtSe2", "fit": 1}, "method": "One abrupt interface between two stoichiometric slabs in vacuum, at 0 K, with the film strained to the substrate. Indices are on the axes of each space group's standard setting. Each crystal was relaxed beforehand in r²SCAN+rVV10 in VASP. The learned potential PET-MAD ranked its faces and endings, and with D3 chose the arrangement, and but for magnetic metals and some other magnets set the film's thinning and inner displacements and each slab's far face, which DFT holds as they are. r²SCAN+rVV10 in our DFT code (PAW, 480 eV, dipole correction) relaxed up to 6 Å on each side of the interface, and the same atoms of each slab alone, for up to three pairs of endings. The values are those of the pair with the highest work of separation less the cost of its two cuts, which is the potential's less what the bare slabs gain in DFT. Band edges are those of the unstrained bulk crystals in HSE06, plus any spin–orbit shift from r²SCAN in VASP, lined up by the atoms' potentials in each slab's middle, and followed to the interface along any field there.", "check_against_measurements": {"summary": "The barriers were compared with published measurements on 249 pairs, whatever face was measured and with a pair's two barriers related by its measured gap, and were 0.45 eV off for electrons and 0.53 for holes (root mean square), with the largest misses on wide gaps. Their differences between two substrates under one metal beat predicting none, though for electrons only narrowly without the gaps of over 5 eV, but those between two metals on one substrate didn't: they were 0.44 eV off against 0.38, though 70% of those measured at 0.2 eV or more had the right sign. The works were compared with those of 62 pairs, mostly from liquid drops on ceramics or glass and then raised by 28% (the median by which the solid metals' calculated surface energies exceed their liquids' measured surface tensions), and were 0.76 J/m² too high on average, most of all on nitrides, SiC and diamond, and their differences were worse than predicting none (1.04 against 0.54 J/m²). The dipole is unchecked. Where two metals' barriers were calculated to differ by 0.65 eV or more, the measured difference was typically a third of that, so a ranking of metals is the calculation's, and may not hold in real contacts. The 25 electron barriers that were calculated at 0.6 eV or less, with 1.5 eV or more for holes, were 0.5 eV too low on average. About a fifth of the library was added after this comparison: most of its magnets, ordered alloys and semimetals, every crystal of over 24 atoms, and those with Pr, Nd or a noble gas. Eleven electron barriers with those metals, seven of them Cr's, were then 0.77 eV off, or 0.43 without Cr on BN, which was 2.2 eV too low. Three more were stopped unfinished.", "properties": {"electron barrier": {"bar": "missed, with an error in a change of substrate of 0.63 eV, against a bar of 0.40 and 1.31 for predicting no change", "least_change_taken_as_resolved": "0.65 eV"}, "hole barrier": {"bar": "missed, with an error in a change of substrate of 0.80 eV, against a bar of 0.40 and 1.71 for predicting no change", "least_change_taken_as_resolved": "0.8 eV"}}, "failed": {"a barrier's change between two metals on one substrate": "an error of 0.44 eV, against a bar of 0.40 and 0.38 for predicting no change", "work of separation": "an error in a change of 1.04 J/m², against a bar of 0.45 and 0.54 for predicting no change"}}, "known_limit": "Against measurements of liquid metals on crystals with a gap, this method's works of separation did worse than predicting no change. They are those of ideal, clean faces, and can be many times the measured ones, above all on diamond, SiC and nitrides.", "warnings": ["Nothing tests how far the two crystals would react in time, or whether this interface could be grown. Other faces, endings or oxygen contents can give very different values."], "caution": "Some of these results are doubtful; see the notes after them.", "substrate": {"formula": "PtS2", "space_group": "P-3m1", "lattice_lengths_A": [3.556, 3.556, 5.094], "face": "(0001)", "cells_in_the_ending": 1, "outer_planes_before_relaxing": "S, Pt at 1.2 Å, S at 2.5 Å", "on_the_relaxed_bare_face": "each element's outermost atom lies at a depth of 0.0 Å for S and 1.2 Å for Pt", "hse06_gap_eV": 1.2, "r2scan_rvv10_gap_without_spin_orbit_coupling_eV": 0.73, "spin_orbit_coupling_included": true, "bare_ionisation_energy_eV": 5.98, "bare_electron_affinity_eV": 4.78}, "film": {"formula": "PtSe2", "space_group": "P-3m1", "lattice_lengths_A": [3.73, 3.73, 5.346], "face": "(0001)", "cells_in_the_ending": 1, "outer_planes_before_relaxing": "Se, Pt at 1.3 Å, Se at 2.6 Å", "on_the_relaxed_bare_face": "each element's outermost atom lies at a depth of 0.0 Å for Se and 1.4 Å for Pt", "note": "The lattice lengths are the unstrained crystal's, and the bare levels the strained film's.", "bare_work_function_eV": 5.0}, "fit": "1 cell of PtSe₂(0001) on 1 of PtS₂(0001), with [1-210] along [11-20], in 11.0 Å² and 24 atoms; the film is strained by −4.7% and −4.7% in the plane and +7.4% along its normal", "values": {"electron_barrier_eV": 0.49, "hole_barrier_eV": 0.71, "work_of_separation_J_per_m2": 0.37, "shortest_distance_across_A": 3.45, "interface_dipole_eV": -0.28}, "standard_errors": {"electron_barrier_eV": 0.34, "hole_barrier_eV": 0.34, "interface_dipole_eV": 0.34}, "definitions": {"electron_barrier_eV": "The substrate's conduction edge less the Fermi level.", "hole_barrier_eV": "The Fermi level less the substrate's valence edge.", "work_of_separation_J_per_m2": "The energy to part the interface into two relaxed slabs, with the film still strained.", "shortest_distance_across_A": "The shortest distance between an atom of the substrate and one of the film.", "interface_dipole_eV": "How far joining raises the film's levels against the substrate's, from where a common vacuum level puts them.", "standard_errors": "Rough allowances for tied endings, a field in a slab, charge in r²SCAN's bands or a semimetal's gap on the k-mesh. They aren't statistical, and leave out the method's own error."}, "search": ["the learned potential PET-MAD, with D3's dispersion, relaxed 32 placings, and has a work of separation of 0.49 J/m² for this one", "PtS₂ ends, before relaxing and in one cell of its face, in S, Pt at 1.2 Å, S at 2.5 Å", "PtSe₂ ends, before relaxing and in one cell of its face, in Se, Pt at 1.3 Å, Se at 2.6 Å"], "other_endings": [], "bonding": "shortest distance across 3.45 Å (Se–S, the film's atom first); contacts within 1.17 times their covalent radii and 0.7 Å of both atoms' shortest: none", "structure": {"cell_A": [[3.556, 0.0, 0.0], [-1.778, 3.08, 0.0], [0.0, 0.0, 53.76]], "symbols": "S Pt S S Pt S S Pt S S Pt S S Pt S Se Pt Se Se Pt Se Se Pt Se", "substrate_atoms": 15, "positions_from_the_learned_potential_A": [[1.77, 1.02, 6.99], [1.77, 3.07, 8.23], [-0.0, 2.05, 9.44], [1.78, 1.03, 12.08], [0.0, 0.0, 13.3], [-0.0, 2.05, 14.53], [1.78, 1.03, 17.17], [0.0, 0.0, 18.4], [-0.0, 2.05, 19.62], [1.78, 1.03, 22.26], [0.0, 0.0, 23.49], [-0.0, 2.05, 24.71], [1.78, 1.03, 27.37], [0.01, 0.01, 28.59], [0.01, 2.06, 29.82], [0.01, 2.08, 46.77], [0.01, 0.03, 45.35], [1.79, 1.06, 43.95], [0.01, 2.08, 41.07], [0.01, 0.03, 39.66], [1.79, 1.05, 38.25], [0.01, 2.07, 35.37], [0.01, 0.01, 33.96], [1.79, 1.04, 32.56]], "relaxed_positions_A": [[1.77, 1.02, 6.99], [1.77, 3.07, 8.23], [-0.0, 2.05, 9.44], [1.78, 1.03, 12.08], [0.0, 0.0, 13.3], [0.0, 2.05, 14.53], [1.78, 1.03, 17.17], [0.0, 0.0, 18.4], [0.0, 2.05, 19.62], [1.78, 1.03, 22.26], [0.0, 0.0, 23.49], [0.0, 2.05, 24.71], [1.78, 1.03, 27.35], [0.0, 0.01, 28.58], [0.0, 2.06, 29.8], [0.01, 2.08, 46.85], [0.01, 0.02, 45.43], [1.79, 1.05, 44.03], [0.01, 2.07, 41.16], [0.01, 0.02, 39.75], [1.79, 1.05, 38.34], [0.01, 2.07, 35.36], [0.01, 0.01, 33.97], [1.78, 1.04, 32.58]], "largest_force_eV_per_A": 0.018}, "notes_on_the_results": {"warnings": ["PtSe₂ has few states at its Fermi level, which its faces, strain or doping can therefore move, and it's calculated without spin–orbit coupling. On this k-mesh its slab shows a gap of 0.67 eV, within which that level is unsure, and the standard errors allow half of it.", "The calculated cell of PtSe₂ differs in shape from its measured one by over 5%, so the fit and the strains may not be the real crystal's."]}, "run_times": ["structure search with the learned potential PET-MAD and D3 (24 atoms): 70 s on 16 vCPUs (Intel Xeon).", "r²SCAN+rVV10 potentials and edges of a bulk crystal in our DFT code (3 atoms): 4 s on 16 vCPUs (AMD EPYC).", "HSE06 band edges of a bulk crystal in our DFT code (3 atoms): 6 s on 16 vCPUs (Intel Xeon).", "r²SCAN+rVV10 relaxation of a slab in our DFT code, 3 runs (9 to 24 atoms): 20 to 34 s each on 16 vCPUs (AMD EPYC, Intel Xeon).", "r²SCAN+rVV10 single point of a slab in our DFT code, 3 runs (9 to 24 atoms): 44 to 213 s each on 16 vCPUs (AMD EPYC, Intel Xeon)."]}